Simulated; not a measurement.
{"subject": "A step of wet etching: the Si–N bond of SiF₃–NH₂, attacked in water by H₃PO₄, with 3 further water molecules", "context": "The cluster is a free molecule that stands for one site of silicon nitride, with no lattice to hold it. The etchant is met in hot phosphoric acid. Clusters and etchants are crossed systematically, so this needn't be a workable etch, and one step's rate isn't a film's etch rate.", "cluster_smiles": "F[Si:1](F)(F)[NH2:2]", "etchant_smiles": "[OH:3]P(O)(O)=O", "numbered_atoms": "1 is the centre, 2 leaves it, and 3 or an atom like it attacks. Protons on N, O, S and halogens are free to move, so the names are of the starting forms.", "total_charge": 0, "method": {"search": "A learned potential (OrbMol-v2), with a correction for the solvent that we fitted to DFT, searched at random for the complexes, intermediates and saddles, with protons passing directly or by way of the other molecules. It kept only paths on which the named etchant breaks the named bond, though a water may bind the centre too, and which leave the cluster's other bonds whole. So an attack by another of the molecules, on another bond or on a capping group may be faster. Most of that search ran on a quicker network that we taught to copy the potential, which then refined the lowest. All structures are closed shells, so no path by way of radicals, or of the solid's own electrons and holes, was searched.", "structures_and_vibrations": "B3LYP-D4 in PySCF, in a C-PCM continuum of water with SMD's radii (but at least 2 Å for metals), then converged the lowest candidates, followed each saddle downhill to both its ends by relaxations in short steps, and gave the vibrations, by differences of its forces. Its basis is def2-SVP on H to F, and def2-TZVP on heavier atoms without the main groups' f functions, with diffuse functions on N, chalcogens and halogens. Every structure, vibration and energy here is from DFT or beyond. ", "energies": "Final energies are single points by PySCF, in the def2-TZVPD basis with density fitting, in SMD's continuum of water at 25 °C, with SMD18's radii for Br and I and at least 2 Å for each metal. Elements past Kr have def2's scalar-relativistic core potentials, and there is no other relativity, no spin–orbit coupling and no counterpoise correction. The second continuum is C-PCM, with 1.2 times the van der Waals radii (1.32 Å for H, and at least 2.4 Å for metals) and no surface tensions. The values in a vacuum are on the same structures. There most ions with two or more negative charges don't bind their last electrons, which only the basis holds in. CCSD(T) is a composite estimate of its basis limit in a vacuum, with ωB97M-V's solvation energy added: Hartree–Fock in quadruple zeta, MP2's correlation extrapolated from triple and quadruple zeta (both by PySCF), and Psi4's DLPNO-CCSD(T) less its local MP2 in triple zeta, with its normal cut-offs, but for a tight one on pairs and looser ones on triples. The bases are jun-cc-pV(n+d)Z for H, B to F and Al to Cl, cc-pwCVnZ for the d block, and aug-cc-pwCVnZ less its highest diffuse shell for the heavier p block, with core potentials from Cu on. The d block's outer cores and the heavier p block's d shells are correlated, and other cores are frozen. On 14 small reactions of ours, the local approximation was 0.014 eV (0.6% of their mean size) from canonical CCSD(T) on average, and at most 0.04 eV (3%), and bound every complex a little too weakly.", "charges_and_bond_orders": "Charges, Wiberg's bond orders (both in intrinsic atomic orbitals) and frontier levels are ωB97M-V's in SMD. Atoms are numbered by their lines in that point's own structure, and angles are in degrees.", "free_energies": "A free energy adds to each method's energy the zero-point and thermal terms of a rigid rotor and harmonic oscillator, with Grimme's free-rotor entropy for soft modes, at 1 mol/L. Each state is the lowest arrangement that was found for it, with no symmetry number or entropy of conformers, so values are for one bond. Changes of conformer and of hydrogen bonds, the moves of protons away from an intermediate's centre or within the reactants' and products' complexes, and a metal's uptake of water are all taken to be fast.", "barriers_and_rates": "The barrier is the largest rise in free energy along the path, from the separate reactants, their complex, or any intermediate that is reached before that rise's top. B3LYP-D4, with estimated thermal terms, judges which minima off the path are so reached. But where such a minimum seemed deep enough to raise the barrier, and its way in lay within about 30 kJ/mol of that top, ωB97M-V at 25 °C settles it for all methods. Every method's barrier is along the path that is lowest by ωB97M-V, which needn't be its own lowest. Rates are Eyring's, with no tunnelling or recrossing. The continuum is that of pure water at 25 °C at every temperature, which is a rough stand-in for a hot or concentrated bath, and its own entropy is counted in the energy. Bringing molecules together costs a gas's entropy here, so a barrier from the separate reactants probably grows too fast with temperature, by roughly 15 kJ/mol in 100 K, and these rates give no reliable activation energy."}, "known_errors": "These calculations missed their check against measurements, in every method. On 31 measured rates of molecules in water, ωB97M-V's barriers are 13 kJ/mol (17%) off on average, which is over a hundredfold in rate. It orders 49 of 53 clearly different pairs of molecules' rates rightly, but its differences are about as far off as the measured ones are large. Against 19 etch rates of Si, Ge and their compounds, each taken as one site's barrier, it's 27 kJ/mol (30%) off, and orders only 16 of 21 clear pairs rightly, so it doesn't predict selectivities. Its 22 activation energies are 30 kJ/mol (51%) too low on average. No molecule tested an oxidation, fluoride's attack on Si, or any bond of Si or Ge but Si–O, and nothing tested HfO₂, ZrO₂, a low-k film or any III–V compound but AlN. For Si–N bonds, ωB97M-V's barriers are 38 kJ/mol (40%) too low on average against six etch rates of silicon nitride, and they wrongly make it faster than silica in dilute HF. In our own tests, three new searches in place of the one, with an earlier and less thorough way of following them up, moved 102 barriers by 4 kJ/mol (6%) on average, 13 of them by over 10, and by at most 26. Converging and vibrating the structures again in a triple-zeta basis on every atom moved 21 smaller cases' barriers by 1.2 kJ/mol (1.4%) on average, and by at most 4. The forces leave out the grid's response. Adding it, on a finer grid, moved 34 structures' free energies by 0.3 kJ/mol on average (0.4% of a typical barrier), and by at most 3.", "separate_reactants": {"about": "The zero of every level is the cluster alone at 1 mol/L, and the etchant together with its waters at 1 mol/L, each in the continuum.", "cluster": {"centre": "Si2", "centre's_charge": 2.1, "centre's_neighbours": [{"atoms": "Si2–N1", "group": "NH₂, which leaves", "length_ang": 1.658, "bond_order": 0.9, "charge": -1.08, "hydrogen_bonds_accepted": 0}, {"atoms": "Si2–F3", "group": "F", "length_ang": 1.592, "bond_order": 0.65, "charge": -0.57, "hydrogen_bonds_accepted": 0, "angle_from_the_leaving_atom": 111}, {"atoms": "Si2–F4", "group": "F", "length_ang": 1.592, "bond_order": 0.65, "charge": -0.57, "hydrogen_bonds_accepted": 0, "angle_from_the_leaving_atom": 111}, {"atoms": "Si2–F5", "group": "F", "length_ang": 1.598, "bond_order": 0.64, "charge": -0.58, "hydrogen_bonds_accepted": 0, "angle_from_the_leaving_atom": 118}], "highest_filled_eV": -10.824, "lowest_empty_eV": 0.757}, "etchant_with_its_waters": {"molecules": "H₃PO₄ + 3 H₂O", "highest_filled_eV": -11.023, "imaginary_modes_counted_as_real_per_cm": ["14i"]}}, "mechanism": "associative: the centre takes a new group, and the bond breaks afterwards", "lowest_path_found": [{"point": "the reactants' complex", "molecules": "SiH₂NF₃ + H₃PO₄ + 3 H₂O", "free_energy_at_25_C_kJ_per_mol": {"ωB97M-V": 30.3, "PBE0-D3(BJ)": 24.4, "r²SCAN-D4": 23.4, "LC-ωPBE-D3(BJ)": 31.0, "ωB97M-V in C-PCM": 29.0}, "energy_without_thermal_terms_by_ωB97M-V_kJ_per_mol": -28.8, "centre": "Si2", "centre's_charge": 2.1, "centre's_neighbours": [{"atoms": "Si2–N5", "group": "NH₂, which leaves", "length_ang": 1.681, "bond_order": 0.83, "charge": -1.05, "hydrogen_bonds_accepted": 1}, {"atoms": "Si2–F1", "group": "F", "length_ang": 1.591, "bond_order": 0.66, "charge": -0.57, "hydrogen_bonds_accepted": 0, "angle_from_the_leaving_atom": 115}, {"atoms": "Si2–F3", "group": "F", "length_ang": 1.586, "bond_order": 0.66, "charge": -0.57, "hydrogen_bonds_accepted": 0, "angle_from_the_leaving_atom": 111}, {"atoms": "Si2–F4", "group": "F", "length_ang": 1.591, "bond_order": 0.65, "charge": -0.57, "hydrogen_bonds_accepted": 0, "angle_from_the_leaving_atom": 112}]}, {"point": "held point 1", "what": "No lower saddle was found for this part, in which Si2–O10 forms. In its place this is the structure relaxed with Si2–O10 held apart, from which DFT falls to the bonded side when it's let go.", "force_left_on_that_bond_eV_per_ang": 0.07, "free_energy_at_25_C_kJ_per_mol": {"ωB97M-V": 31.2, "PBE0-D3(BJ)": 27.2, "r²SCAN-D4": 23.9, "LC-ωPBE-D3(BJ)": 31.4, "ωB97M-V in C-PCM": 32.8}, "energy_without_thermal_terms_by_ωB97M-V_kJ_per_mol": -27.5, "centre": "Si2", "centre's_charge": 2.08, "centre's_neighbours": [{"atoms": "Si2–N5", "group": "NH₂, which leaves", "length_ang": 1.677, "bond_order": 0.85, "charge": -1.05, "hydrogen_bonds_accepted": 1}, {"atoms": "Si2–F1", "group": "F", "length_ang": 1.59, "bond_order": 0.65, "charge": -0.57, "hydrogen_bonds_accepted": 0, "angle_from_the_leaving_atom": 113}, {"atoms": "Si2–F3", "group": "F", "length_ang": 1.592, "bond_order": 0.65, "charge": -0.57, "hydrogen_bonds_accepted": 0, "angle_from_the_leaving_atom": 116}, {"atoms": "Si2–F4", "group": "F", "length_ang": 1.591, "bond_order": 0.66, "charge": -0.57, "hydrogen_bonds_accepted": 0, "angle_from_the_leaving_atom": 109}, {"atoms": "Si2–O10", "group": "O(P)", "length_ang": 3.368, "bond_order": 0, "charge": -1.04, "hydrogen_bonds_accepted": 1, "angle_from_the_leaving_atom": 74}]}, {"point": "intermediate 1", "what": "an adduct", "molecules": "SiH₅PNO₄F₃ + 3 H₂O", "free_energy_at_25_C_kJ_per_mol": {"ωB97M-V": 15.1, "PBE0-D3(BJ)": 11.9, "r²SCAN-D4": 6.7, "LC-ωPBE-D3(BJ)": 12.7, "ωB97M-V in C-PCM": 11.9}, "energy_without_thermal_terms_by_ωB97M-V_kJ_per_mol": -45.2, "centre": "Si2", "centre's_charge": 1.98, "centre's_neighbours": [{"atoms": "Si2–N5", "group": "NH₂, which leaves", "length_ang": 1.717, "bond_order": 0.79, "charge": -1.03, "hydrogen_bonds_accepted": 1}, {"atoms": "Si2–F1", "group": "F", "length_ang": 1.634, "bond_order": 0.6, "charge": -0.6, "hydrogen_bonds_accepted": 0, "angle_from_the_leaving_atom": 121}, {"atoms": "Si2–F3", "group": "F", "length_ang": 1.64, "bond_order": 0.58, "charge": -0.58, "hydrogen_bonds_accepted": 1, "angle_from_the_leaving_atom": 125}, {"atoms": "Si2–F4", "group": "F", "length_ang": 1.676, "bond_order": 0.54, "charge": -0.64, "hydrogen_bonds_accepted": 0, "angle_from_the_leaving_atom": 94}, {"atoms": "Si2–O10", "group": "O(P)", "length_ang": 1.837, "bond_order": 0.45, "charge": -0.97, "hydrogen_bonds_accepted": 0, "angle_from_the_leaving_atom": 89}]}, {"point": "saddle 1", "what": "Between the two ends of its descents, H21 moves from O12 to N5.", "unstable_mode_per_cm": "805i", "that_mode_mostly_changes": ["N5–H21", "O12–H21"], "free_energy_at_25_C_kJ_per_mol": {"ωB97M-V": 16.8, "PBE0-D3(BJ)": 8.3, "r²SCAN-D4": 3.6, "LC-ωPBE-D3(BJ)": 10.9, "ωB97M-V in C-PCM": 17.0}, "energy_without_thermal_terms_by_ωB97M-V_kJ_per_mol": -49.7, "centre": "Si2", "centre's_charge": 2.01, "centre's_neighbours": [{"atoms": "Si2–N5", "group": "NH₂, which leaves", "length_ang": 1.77, "bond_order": 0.66, "charge": -0.93, "hydrogen_bonds_accepted": 1}, {"atoms": "Si2–F1", "group": "F", "length_ang": 1.721, "bond_order": 0.48, "charge": -0.62, "hydrogen_bonds_accepted": 1, "angle_from_the_leaving_atom": 89}, {"atoms": "Si2–F3", "group": "F", "length_ang": 1.675, "bond_order": 0.53, "charge": -0.64, "hydrogen_bonds_accepted": 0, "angle_from_the_leaving_atom": 91}, {"atoms": "Si2–F4", "group": "F", "length_ang": 1.628, "bond_order": 0.62, "charge": -0.59, "hydrogen_bonds_accepted": 0, "angle_from_the_leaving_atom": 124}, {"atoms": "Si2–O10", "group": "O(P)", "length_ang": 1.691, "bond_order": 0.61, "charge": -0.96, "hydrogen_bonds_accepted": 0, "angle_from_the_leaving_atom": 119}], "other_changing_bonds": [{"atoms": "N5–H21", "length_ang": 1.343, "bond_order": 0.39}, {"atoms": "O12–H21", "length_ang": 1.18, "bond_order": 0.46}]}, {"point": "intermediate 2", "what": "an adduct", "molecules": "SiH₅PNO₄F₃ + 3 H₂O", "free_energy_at_25_C_kJ_per_mol": {"ωB97M-V": -37.7, "PBE0-D3(BJ)": -40.1, "r²SCAN-D4": -43.9, "LC-ωPBE-D3(BJ)": -41.1, "ωB97M-V in C-PCM": -37.1}, "energy_without_thermal_terms_by_ωB97M-V_kJ_per_mol": -111.4, "centre": "Si2", "centre's_charge": 2.03, "centre's_neighbours": [{"atoms": "Si2–N5", "group": "NH₃, which leaves", "length_ang": 1.912, "bond_order": 0.48, "charge": -0.79, "hydrogen_bonds_accepted": 0}, {"atoms": "Si2–F1", "group": "F", "length_ang": 1.663, "bond_order": 0.57, "charge": -0.62, "hydrogen_bonds_accepted": 0, "angle_from_the_leaving_atom": 178}, {"atoms": "Si2–F3", "group": "F", "length_ang": 1.626, "bond_order": 0.61, "charge": -0.59, "hydrogen_bonds_accepted": 0, "angle_from_the_leaving_atom": 88}, {"atoms": "Si2–F4", "group": "F", "length_ang": 1.627, "bond_order": 0.6, "charge": -0.59, "hydrogen_bonds_accepted": 0, "angle_from_the_leaving_atom": 87}, {"atoms": "Si2–O8", "group": "O(P)", "length_ang": 1.665, "bond_order": 0.64, "charge": -0.99, "hydrogen_bonds_accepted": 0, "angle_from_the_leaving_atom": 87}], "imaginary_modes_counted_as_real_per_cm": ["30i"]}, {"point": "saddle 2", "what": "Between the two ends of its descents, Si2–O12 forms.", "unstable_mode_per_cm": "84i", "that_mode_mostly_changes": ["Si2–O12"], "free_energy_at_25_C_kJ_per_mol": {"ωB97M-V": -10.0, "PBE0-D3(BJ)": -9.5, "r²SCAN-D4": -15.7, "LC-ωPBE-D3(BJ)": -11.2, "ωB97M-V in C-PCM": -9.2}, "energy_without_thermal_terms_by_ωB97M-V_kJ_per_mol": -89.1, "centre": "Si2", "centre's_charge": 2.02, "centre's_neighbours": [{"atoms": "Si2–N5", "group": "NH₃, which leaves", "length_ang": 1.878, "bond_order": 0.52, "charge": -0.78, "hydrogen_bonds_accepted": 0}, {"atoms": "Si2–F1", "group": "F", "length_ang": 1.677, "bond_order": 0.53, "charge": -0.61, "hydrogen_bonds_accepted": 1, "angle_from_the_leaving_atom": 85}, {"atoms": "Si2–F3", "group": "F", "length_ang": 1.66, "bond_order": 0.55, "charge": -0.62, "hydrogen_bonds_accepted": 0, "angle_from_the_leaving_atom": 86}, {"atoms": "Si2–F4", "group": "F", "length_ang": 1.612, "bond_order": 0.62, "charge": -0.59, "hydrogen_bonds_accepted": 0, "angle_from_the_leaving_atom": 105}, {"atoms": "Si2–O9", "group": "O(P)", "length_ang": 1.678, "bond_order": 0.65, "charge": -0.97, "hydrogen_bonds_accepted": 0, "angle_from_the_leaving_atom": 146}, {"atoms": "Si2–O12", "group": "OH₂", "length_ang": 3.11, "bond_order": 0.03, "charge": -0.73, "hydrogen_bonds_accepted": 2, "angle_from_the_leaving_atom": 67}]}, {"point": "intermediate 3", "what": "an adduct", "molecules": "SiH₇PNO₅F₃ + 2 H₂O", "free_energy_at_25_C_kJ_per_mol": {"ωB97M-V": -57.7, "PBE0-D3(BJ)": -52.9, "r²SCAN-D4": -64.5, "LC-ωPBE-D3(BJ)": -60.1, "ωB97M-V in C-PCM": -56.8}, "energy_without_thermal_terms_by_ωB97M-V_kJ_per_mol": -140.6, "centre": "Si2", "centre's_charge": 1.95, "centre's_neighbours": [{"atoms": "Si2–N5", "group": "NH₃, which leaves", "length_ang": 1.931, "bond_order": 0.46, "charge": -0.77, "hydrogen_bonds_accepted": 0}, {"atoms": "Si2–F1", "group": "F", "length_ang": 1.672, "bond_order": 0.52, "charge": -0.64, "hydrogen_bonds_accepted": 0, "angle_from_the_leaving_atom": 88}, {"atoms": "Si2–F3", "group": "F", "length_ang": 1.689, "bond_order": 0.51, "charge": -0.6, "hydrogen_bonds_accepted": 1, "angle_from_the_leaving_atom": 88}, {"atoms": "Si2–F4", "group": "F", "length_ang": 1.672, "bond_order": 0.52, "charge": -0.64, "hydrogen_bonds_accepted": 0, "angle_from_the_leaving_atom": 89}, {"atoms": "Si2–O6", "group": "O(P)", "length_ang": 1.756, "bond_order": 0.54, "charge": -0.96, "hydrogen_bonds_accepted": 0, "angle_from_the_leaving_atom": 179}, {"atoms": "Si2–O12", "group": "OH₂", "length_ang": 1.865, "bond_order": 0.42, "charge": -0.71, "hydrogen_bonds_accepted": 0, "angle_from_the_leaving_atom": 88}]}, {"point": "saddle 3", "what": "Between the two ends of its descents, Si2–N5 breaks, H16 moves from O6 to N5, H20 moves from O11 to O9, H21 moves from O13 to O12 and H22 moves from O12 to O11.", "unstable_mode_per_cm": "223i", "that_mode_mostly_changes": ["Si2–N5", "N5–H16"], "free_energy_at_25_C_kJ_per_mol": {"ωB97M-V": 9.5, "PBE0-D3(BJ)": 14.3, "r²SCAN-D4": 1.2, "LC-ωPBE-D3(BJ)": 10.8, "ωB97M-V in C-PCM": 10.6}, "energy_without_thermal_terms_by_ωB97M-V_kJ_per_mol": -62.6, "centre": "Si2", "centre's_charge": 1.98, "centre's_neighbours": [{"atoms": "Si2–N5", "group": "NH₃, which leaves", "length_ang": 2.611, "bond_order": 0.15, "charge": -0.84, "hydrogen_bonds_accepted": 1}, {"atoms": "Si2–F1", "group": "F", "length_ang": 1.672, "bond_order": 0.55, "charge": -0.61, "hydrogen_bonds_accepted": 0, "angle_from_the_leaving_atom": 80}, {"atoms": "Si2–F3", "group": "F", "length_ang": 1.637, "bond_order": 0.58, "charge": -0.61, "hydrogen_bonds_accepted": 0, "angle_from_the_leaving_atom": 176}, {"atoms": "Si2–F4", "group": "F", "length_ang": 1.671, "bond_order": 0.55, "charge": -0.62, "hydrogen_bonds_accepted": 0, "angle_from_the_leaving_atom": 79}, {"atoms": "Si2–O10", "group": "O(P)", "length_ang": 1.75, "bond_order": 0.53, "charge": -0.98, "hydrogen_bonds_accepted": 0, "angle_from_the_leaving_atom": 87}, {"atoms": "Si2–O13", "group": "OH", "length_ang": 1.713, "bond_order": 0.61, "charge": -0.84, "hydrogen_bonds_accepted": 1, "angle_from_the_leaving_atom": 80}], "other_changing_bonds": [{"atoms": "N5–H16", "length_ang": 1.945, "bond_order": 0.06}, {"atoms": "O11–H22", "length_ang": 1.444, "bond_order": 0.24}, {"atoms": "O12–H21", "length_ang": 1.053, "bond_order": 0.6}, {"atoms": "O12–H22", "length_ang": 1.059, "bond_order": 0.59}, {"atoms": "O13–H21", "length_ang": 1.451, "bond_order": 0.22}]}, {"point": "the products' complex", "molecules": "SiH₃PO₅F₃⁻ + NH₄⁺ + 2 H₂O", "free_energy_at_25_C_kJ_per_mol": {"ωB97M-V": -73.0, "PBE0-D3(BJ)": -73.4, "r²SCAN-D4": -80.7, "LC-ωPBE-D3(BJ)": -75.5, "ωB97M-V in C-PCM": -77.5}, "energy_without_thermal_terms_by_ωB97M-V_kJ_per_mol": -148.9, "centre": "Si2", "centre's_charge": 2.02, "centre's_neighbours": [{"atoms": "Si2–N5", "group": "NH₄, which leaves", "length_ang": 4.071, "bond_order": 0, "charge": -0.62, "hydrogen_bonds_accepted": 0}, {"atoms": "Si2–F1", "group": "F", "length_ang": 1.691, "bond_order": 0.53, "charge": -0.64, "hydrogen_bonds_accepted": 0}, {"atoms": "Si2–F3", "group": "F", "length_ang": 1.633, "bond_order": 0.6, "charge": -0.6, "hydrogen_bonds_accepted": 0}, {"atoms": "Si2–F4", "group": "F", "length_ang": 1.634, "bond_order": 0.59, "charge": -0.6, "hydrogen_bonds_accepted": 0}, {"atoms": "Si2–O10", "group": "O(P)", "length_ang": 1.767, "bond_order": 0.51, "charge": -0.99, "hydrogen_bonds_accepted": 0}, {"atoms": "Si2–O13", "group": "OH", "length_ang": 1.666, "bond_order": 0.7, "charge": -0.88, "hydrogen_bonds_accepted": 1}]}], "barrier": {"at_25_C_kJ_per_mol": {"ωB97M-V": 67.2, "PBE0-D3(BJ)": 67.2, "r²SCAN-D4": 65.6, "LC-ωPBE-D3(BJ)": 70.9, "ωB97M-V in C-PCM": 67.4}, "range_over_the_methods_kJ_per_mol": 5.3, "that_range_as_percent_of_ωB97M-V's_barrier": 8, "by_ωB97M-V_it_runs": "from intermediate 3 to saddle 3", "its_parts_by_ωB97M-V_kJ_per_mol": {"energy_in_a_vacuum": 92.5, "the_continuum": -14.5, "zero_point_energy": -10.0, "thermal_enthalpy": -0.3, "minus_T_times_entropy": -0.4}, "the_same_rise_by_the_structures'_B3LYP-D4_kJ_per_mol": 70.7}, "rates": [{"celsius": 25, "barrier_by_ωB97M-V_kJ_per_mol": 67.2, "log10_of_the_rate_per_second_with_1_mol_per_L_of_etchant": {"ωB97M-V": 1.0, "PBE0-D3(BJ)": 1.0, "r²SCAN-D4": 1.3, "LC-ωPBE-D3(BJ)": 0.4, "ωB97M-V in C-PCM": 1.0}}, {"celsius": 80, "barrier_by_ωB97M-V_kJ_per_mol": 67.2, "log10_of_the_rate_per_second_with_1_mol_per_L_of_etchant": {"ωB97M-V": 2.9, "PBE0-D3(BJ)": 2.9, "r²SCAN-D4": 3.2, "LC-ωPBE-D3(BJ)": 2.4, "ωB97M-V in C-PCM": 2.9}}, {"celsius": 160, "barrier_by_ωB97M-V_kJ_per_mol": 67.3, "log10_of_the_rate_per_second_with_1_mol_per_L_of_etchant": {"ωB97M-V": 4.8, "PBE0-D3(BJ)": 4.8, "r²SCAN-D4": 5.0, "LC-ωPBE-D3(BJ)": 4.4, "ωB97M-V in C-PCM": 4.8}}], "another_path": {"mechanism": "associative: the centre takes a new group, and the bond breaks afterwards", "points": ["the reactants' complex", "held point 1", "intermediate 1", "saddle 1", "intermediate 2", {"point": "saddle 4", "what": "Between the two ends of its descents, Si2–N5 breaks.", "unstable_mode_per_cm": "175i", "that_mode_mostly_changes": ["Si2–N5"], "free_energy_at_25_C_kJ_per_mol": {"ωB97M-V": 24.1, "PBE0-D3(BJ)": 23.3, "r²SCAN-D4": 12.8, "LC-ωPBE-D3(BJ)": 29.0, "ωB97M-V in C-PCM": 27.8}, "energy_without_thermal_terms_by_ωB97M-V_kJ_per_mol": -40.0, "centre": "Si2", "centre's_charge": 2.12, "centre's_neighbours": [{"atoms": "Si2–N5", "group": "NH₃, which leaves", "length_ang": 2.919, "bond_order": 0.09, "charge": -0.86, "hydrogen_bonds_accepted": 1}, {"atoms": "Si2–F1", "group": "F", "length_ang": 1.582, "bond_order": 0.66, "charge": -0.56, "hydrogen_bonds_accepted": 0, "angle_from_the_leaving_atom": 73}, {"atoms": "Si2–F3", "group": "F", "length_ang": 1.596, "bond_order": 0.65, "charge": -0.58, "hydrogen_bonds_accepted": 0, "angle_from_the_leaving_atom": 176}, {"atoms": "Si2–F4", "group": "F", "length_ang": 1.583, "bond_order": 0.66, "charge": -0.56, "hydrogen_bonds_accepted": 0, "angle_from_the_leaving_atom": 77}, {"atoms": "Si2–O8", "group": "O(P)", "length_ang": 1.594, "bond_order": 0.76, "charge": -0.99, "hydrogen_bonds_accepted": 0, "angle_from_the_leaving_atom": 76}]}, "the products' complex"], "barrier_at_25_C_kJ_per_mol": {"ωB97M-V": 81.8, "PBE0-D3(BJ)": 76.2, "r²SCAN-D4": 77.3, "LC-ωPBE-D3(BJ)": 89.1, "ωB97M-V in C-PCM": 84.5}}, "ways_into_side_wells": [{"from": "intermediate 2", "to": "an adduct", "point": "saddle 5", "what": "Between the two ends of its descents, Si2–O13 forms, H17 moves from O13 to O11 and H19 moves from O13 to O8.", "unstable_mode_per_cm": "93i", "that_mode_mostly_changes": ["Si2–O13"], "free_energy_at_25_C_kJ_per_mol": {"ωB97M-V": 31.7, "PBE0-D3(BJ)": 31.1, "r²SCAN-D4": 19.7, "LC-ωPBE-D3(BJ)": 28.1, "ωB97M-V in C-PCM": 49.7}, "energy_without_thermal_terms_by_ωB97M-V_kJ_per_mol": -42.2, "centre": "Si2", "centre's_charge": 2.0, "centre's_neighbours": [{"atoms": "Si2–N5", "group": "NH₃, which leaves", "length_ang": 1.85, "bond_order": 0.52, "charge": -0.79, "hydrogen_bonds_accepted": 0}, {"atoms": "Si2–F1", "group": "F", "length_ang": 1.705, "bond_order": 0.5, "charge": -0.6, "hydrogen_bonds_accepted": 1, "angle_from_the_leaving_atom": 92}, {"atoms": "Si2–F3", "group": "F", "length_ang": 1.638, "bond_order": 0.61, "charge": -0.59, "hydrogen_bonds_accepted": 0, "angle_from_the_leaving_atom": 105}, {"atoms": "Si2–F4", "group": "F", "length_ang": 1.662, "bond_order": 0.55, "charge": -0.63, "hydrogen_bonds_accepted": 0, "angle_from_the_leaving_atom": 93}, {"atoms": "Si2–O10", "group": "O(P)", "length_ang": 1.666, "bond_order": 0.68, "charge": -0.99, "hydrogen_bonds_accepted": 0, "angle_from_the_leaving_atom": 106}, {"atoms": "Si2–O13", "group": "OH₂", "length_ang": 2.869, "bond_order": 0.07, "charge": -0.69, "hydrogen_bonds_accepted": 1, "angle_from_the_leaving_atom": 174}], "other_changing_bonds": [{"atoms": "O11–H17", "length_ang": 1.076, "bond_order": 0.56}, {"atoms": "O13–H17", "length_ang": 1.394, "bond_order": 0.27}]}, {"from": "intermediate 3", "to": "an adduct", "point": "saddle 6", "what": "Between the two ends of its descents, Si2–O8 breaks and H19 moves from O11 to O12.", "unstable_mode_per_cm": "70i", "that_mode_mostly_changes": ["Si2–O8"], "free_energy_at_25_C_kJ_per_mol": {"ωB97M-V": 26.2, "PBE0-D3(BJ)": 24.0, "r²SCAN-D4": 13.1, "LC-ωPBE-D3(BJ)": 23.6, "ωB97M-V in C-PCM": 34.9}, "energy_without_thermal_terms_by_ωB97M-V_kJ_per_mol": -52.3, "centre": "Si2", "centre's_charge": 2.03, "centre's_neighbours": [{"atoms": "Si2–N5", "group": "NH₃, which leaves", "length_ang": 1.859, "bond_order": 0.54, "charge": -0.79, "hydrogen_bonds_accepted": 0}, {"atoms": "Si2–F1", "group": "F", "length_ang": 1.609, "bond_order": 0.63, "charge": -0.58, "hydrogen_bonds_accepted": 0, "angle_from_the_leaving_atom": 109}, {"atoms": "Si2–F3", "group": "F", "length_ang": 1.671, "bond_order": 0.53, "charge": -0.61, "hydrogen_bonds_accepted": 1, "angle_from_the_leaving_atom": 87}, {"atoms": "Si2–F4", "group": "F", "length_ang": 1.653, "bond_order": 0.56, "charge": -0.62, "hydrogen_bonds_accepted": 0, "angle_from_the_leaving_atom": 87}, {"atoms": "Si2–O8", "group": "O(P)", "length_ang": 3.026, "bond_order": 0.04, "charge": -1.06, "hydrogen_bonds_accepted": 2, "angle_from_the_leaving_atom": 65}, {"atoms": "Si2–O11", "group": "OH₂", "length_ang": 1.723, "bond_order": 0.6, "charge": -0.73, "hydrogen_bonds_accepted": 0, "angle_from_the_leaving_atom": 139}], "other_changing_bonds": [{"atoms": "O11–H19", "length_ang": 1.059, "bond_order": 0.59}, {"atoms": "O12–H19", "length_ang": 1.453, "bond_order": 0.23}]}], "net_reaction": {"about": "That bond's reaction with the neutral reagent, between separate molecules in the continuum with no explicit water, each at 1 mol/L but for water, which is pure. Against eight measured equilibria, ωB97M-V's net reactions are 28 kJ/mol (109%) too favourable for the four in which HF replaces a borate's OH, and 6 (47%) off on average for the rest.", "smiles": "N[Si](F)(F)F + O=P(O)(O)O >> N + O=P(O)(O)O[Si](F)(F)F", "free_energy_at_25_C_kJ_per_mol": {"ωB97M-V": -6.7, "PBE0-D3(BJ)": -5.2, "r²SCAN-D4": -9.7, "LC-ωPBE-D3(BJ)": -4.1, "CCSD(T)": -10.6, "ωB97M-V in C-PCM": -12.3}, "energy_without_thermal_terms_by_ωB97M-V_kJ_per_mol": -15.2}, "other_saddles_or_held_points": {"about": "These are the structures' own B3LYP-D4 energies, with no thermal terms, above the reactants' complex. None is on the paths above.", "list": [{"between": ["an adduct", "an adduct"], "is_a_saddle": true, "energy_kJ_per_mol": -8.2, "changing_bonds_ang": ["N–H 1.44", "O–H 1.11", "O–H 1.46", "O–H 1.05"]}, {"between": ["the reactants' complex", "an adduct"], "is_a_saddle": true, "energy_kJ_per_mol": 15.6, "changing_bonds_ang": ["Si–O 3.36"]}, {"between": ["the reactants' complex", "intermediate 2"], "is_a_saddle": true, "energy_kJ_per_mol": 20.3, "changing_bonds_ang": ["Si–O 2.47", "O–H 1.25", "O–H 1.58", "O–H 1.17"]}, {"between": ["an adduct", "an adduct"], "is_a_saddle": true, "energy_kJ_per_mol": 32.4, "changing_bonds_ang": ["O–H 4.34"]}]}, "starts_in_the_search": 8048, "doubts": ["Some of these results are doubtful; see the notes after them."], "series": ["Si–NH₂, with NH₂ or F on the centre, in which what changes is the number of F groups on the centre", "SiF₃ bound to N, in which what changes is the group that leaves", "MF₃–NH₂, in which what changes is the element M", "SiF₃–NH₂ with each etchant"], "structures_ang": {"the separate cluster": ["N 0.989 -0.352 -0.155", "Si -0.538 0.251 0.074", "F -1.089 0.936 -1.254", "F -0.552 1.334 1.240", "F -1.686 -0.782 0.483", "H 1.263 -0.832 -1.011", "H 1.614 -0.554 0.624"], "the reactants' complex": ["F 0.185 -3.737 2.040", "Si 0.044 -2.292 1.387", "F -0.351 -1.290 2.551", "F -1.217 -2.420 0.425", "N 1.414 -1.749 0.578", "O -0.665 1.038 0.393", "P 0.320 1.420 -0.767", "O 0.797 0.063 -1.424", "O 1.539 2.082 -0.035", "O -0.225 2.318 -1.813", "O -2.743 1.582 -2.691", "O -2.909 0.101 -0.419", "O 2.669 0.627 1.836", "H 2.002 -1.070 1.086", "H 1.997 -2.445 0.108", "H -1.563 0.636 0.096", "H 1.022 -0.653 -0.756", "H 1.976 1.541 0.698", "H -2.660 1.092 -3.524", "H -1.828 1.884 -2.477", "H -2.813 -0.847 -0.603", "H -2.957 0.543 -1.307", "H 2.334 0.826 2.726", "H 3.630 0.749 1.893"], "held point 1": ["F 1.962 -1.332 1.848", "Si 0.467 -1.875 1.843", "F 0.455 -3.026 0.744", "F 0.252 -2.586 3.250", "N -0.677 -0.662 1.665", "O -0.394 1.695 -1.006", "P 1.069 1.153 -1.110", "O 1.705 1.657 -2.474", "O 1.866 1.932 -0.012", "O 1.180 -0.327 -1.062", "O -0.726 -1.995 -2.054", "O -2.326 0.103 -1.511", "O 0.775 1.785 2.324", "H -0.927 -0.348 0.726", "H -1.511 -0.713 2.254", "H -1.167 1.058 -1.252", "H 1.679 2.618 -2.622", "H 1.451 1.909 0.924", "H -0.813 -2.735 -1.435", "H 0.027 -1.457 -1.705", "H -1.868 -0.745 -1.758", "H -2.846 0.360 -2.289", "H 0.188 1.001 2.215", "H 0.178 2.531 2.496"], "intermediate 1": ["F 2.212 -0.792 0.954", "Si 0.711 -1.331 1.308", "F 0.169 -2.487 0.277", "F 1.336 -2.494 2.341", "N -0.227 -0.589 2.540", "O -0.798 1.766 -1.350", "P 0.419 1.160 -0.622", "O 1.504 0.736 -1.687", "O 1.005 2.266 0.273", "O 0.040 -0.105 0.116", "O -0.996 -2.169 -2.318", "O -1.968 0.255 -2.958", "O 1.035 1.935 2.749", "H -1.083 -0.103 2.279", "H -0.347 -1.094 3.417", "H -1.290 1.144 -2.051", "H 1.817 1.443 -2.279", "H 1.007 2.161 1.328", "H -1.652 -2.884 -2.338", "H -0.621 -2.198 -1.419", "H -1.633 -0.661 -2.751", "H -1.698 0.434 -3.873", "H 0.603 1.042 2.853", "H 0.456 2.563 3.211"], "saddle 1": ["F -1.828 1.235 -0.679", "Si -0.249 1.525 -1.299", "F 1.285 1.812 -1.905", "F -0.759 2.977 -1.830", "N -0.367 0.024 -2.229", "O 1.131 0.158 2.325", "P 0.099 1.028 1.730", "O -0.014 2.353 2.582", "O -1.324 0.329 1.728", "O 0.390 1.458 0.265", "O 2.626 -1.232 0.478", "O 0.531 -1.955 -0.947", "O -1.179 -2.486 1.007", "H -1.321 -0.258 -2.467", "H 0.194 0.018 -3.085", "H 2.178 -0.704 1.181", "H -0.674 3.005 2.283", "H -1.879 0.615 0.963", "H 1.367 -1.681 -0.452", "H 3.210 -0.607 0.021", "H 0.115 -1.016 -1.529", "H -0.140 -2.195 -0.237", "H -2.047 -2.805 0.717", "H -1.344 -1.597 1.378"], "intermediate 2": ["F -2.092 -1.829 -1.546", "Si -0.460 -1.516 -1.460", "F -0.098 -3.003 -2.009", "F -0.599 -0.287 -2.518", "N 1.415 -1.145 -1.413", "O -0.636 -0.619 2.568", "P -1.524 -1.016 1.347", "O -0.476 -1.222 0.179", "O -2.403 0.219 0.923", "O -2.380 -2.181 1.642", "O 1.584 0.598 2.247", "O -1.180 2.254 -0.233", "O 1.485 1.525 -0.291", "H 1.857 -1.227 -2.334", "H 1.922 -1.778 -0.786", "H 0.252 -0.122 2.403", "H -1.554 2.363 -1.123", "H 2.317 -0.033 2.315", "H 1.630 0.959 1.322", "H -1.927 1.012 0.526", "H 1.584 -0.179 -1.073", "H -1.341 3.102 0.214", "H 0.563 1.871 -0.336", "H 2.060 2.255 -0.565"], "saddle 2": ["F -1.956 0.042 -0.628", "Si -0.806 -0.043 -1.846", "F 0.563 -0.384 -2.721", "F -1.778 0.340 -3.073", "N -0.977 -1.903 -1.647", "O 2.218 0.949 -0.405", "P 1.179 2.083 -0.744", "O 1.755 3.062 -1.689", "O -0.121 1.364 -1.241", "O 0.733 2.770 0.598", "O -1.146 1.434 1.768", "O 1.006 -1.203 0.399", "O 0.111 -0.740 2.940", "H -1.938 -2.203 -1.448", "H -0.399 -2.184 -0.839", "H 1.813 0.103 -0.022", "H -1.573 1.011 1.000", "H -0.637 -2.430 -2.459", "H -0.733 0.685 2.258", "H 0.010 2.259 1.112", "H 0.696 -1.109 1.334", "H 1.619 -1.954 0.399", "H -0.450 -1.407 3.370", "H 0.811 -0.543 3.584"], "intermediate 3": ["F 0.542 -1.390 0.200", "Si 0.442 -0.248 -1.018", "F 1.963 0.402 -0.675", "F 0.219 0.757 -2.335", "N 1.327 -1.507 -2.184", "O -0.384 0.904 0.018", "P -0.853 1.067 1.472", "O 0.358 0.888 2.456", "O -1.240 2.616 1.470", "O -1.979 0.203 1.919", "O 2.602 1.826 1.557", "O -1.171 -1.054 -1.493", "O -2.691 -1.849 0.371", "H 0.687 -2.212 -2.562", "H 1.764 -1.043 -2.988", "H -1.789 -1.426 -0.746", "H 1.233 1.315 2.162", "H -1.625 2.932 2.306", "H 2.597 2.784 1.408", "H 2.511 1.424 0.668", "H 2.070 -2.016 -1.696", "H -1.719 -0.546 -2.114", "H -2.477 -1.143 1.039", "H -2.390 -2.683 0.763"], "saddle 3": ["F 0.325 -0.976 2.435", "Si -0.796 -1.049 1.196", "F -2.117 -0.596 2.050", "F -0.938 -2.694 1.449", "N 1.311 -1.925 -0.073", "O 2.167 0.742 0.705", "P 0.830 1.532 1.019", "O 0.837 1.840 2.576", "O 0.757 2.817 0.287", "O -0.323 0.561 0.698", "O -0.689 2.567 -1.983", "O -0.677 0.095 -2.369", "O -1.442 -1.219 -0.381", "H 0.846 -2.834 -0.012", "H 2.282 -2.118 0.194", "H 1.991 -0.216 0.558", "H -1.581 2.909 -1.813", "H -1.766 -2.105 -0.602", "H 0.824 1.037 3.130", "H -0.173 2.734 -1.150", "H -1.018 -0.446 -1.532", "H -0.720 1.139 -2.194", "H -1.253 -0.114 -3.125", "H 1.322 -1.679 -1.066"], "the products' complex": ["F -0.835 -2.951 2.296", "Si -0.676 -1.383 1.683", "F -1.524 -0.801 2.952", "F 0.943 -1.467 1.886", "N 2.232 -0.605 -1.057", "O 1.739 1.389 0.804", "P 0.305 1.534 1.173", "O 0.243 2.045 2.677", "O -0.465 2.634 0.362", "O -0.536 0.252 1.030", "O -0.423 -0.722 -2.041", "O -1.052 1.926 -2.043", "O -1.410 -1.812 0.251", "H 2.499 -1.485 -0.603", "H 2.945 -0.354 -1.749", "H 2.141 0.154 -0.337", "H -0.658 -1.259 -2.813", "H -1.675 -2.743 0.200", "H -0.652 2.178 3.035", "H -0.875 0.951 -2.096", "H -2.000 2.026 -2.226", "H -0.856 -1.154 -1.263", "H -0.716 2.369 -0.596", "H 1.305 -0.721 -1.526"], "saddle 4": ["F -1.914 -2.199 1.978", "Si -0.563 -2.232 1.157", "F -0.140 -3.770 1.195", "F 0.609 -1.515 1.942", "N -1.442 0.550 1.259", "O -0.885 -0.072 -2.161", "P -0.006 -1.159 -1.644", "O -0.764 -1.826 -0.372", "O 0.082 -2.385 -2.662", "O 1.403 -0.853 -1.233", "O -0.207 2.457 -1.492", "O 1.884 1.491 -0.375", "O 1.298 1.378 2.138", "H -1.100 1.242 0.589", "H -2.315 0.194 0.864", "H -0.529 1.574 -1.815", "H 1.710 1.473 0.631", "H -0.044 2.988 -2.287", "H 1.097 1.996 -0.805", "H -0.763 -2.616 -3.086", "H -1.712 1.068 2.099", "H 1.753 0.522 -0.708", "H 0.563 0.736 2.106", "H 1.984 0.958 2.682"], "saddle 5": ["F 0.726 0.488 -0.663", "Si -0.896 0.166 -1.075", "F -0.425 -1.366 -1.411", "F -2.467 -0.273 -1.397", "N -0.735 1.089 -2.671", "O 0.399 2.912 0.713", "P -0.884 2.120 1.289", "O -0.444 1.132 2.341", "O -1.891 3.155 1.649", "O -1.434 1.280 0.040", "O 1.137 -2.687 1.451", "O 2.665 -1.368 -0.080", "O -0.867 -1.247 1.422", "H -0.616 0.453 -3.472", "H -1.571 1.651 -2.874", "H 1.085 2.310 0.373", "H 0.247 -2.083 1.488", "H -1.690 -1.633 1.759", "H -0.725 -0.369 1.902", "H 1.521 -2.727 2.344", "H 2.051 -0.676 -0.403", "H 2.934 -1.866 -0.869", "H 1.812 -2.192 0.832", "H 0.069 1.729 -2.686"], "saddle 6": ["F 0.025 0.328 3.435", "Si -0.053 0.491 1.836", "F -0.504 -1.090 1.532", "F 0.324 2.100 1.782", "N -1.782 0.974 1.353", "O 0.095 -0.505 -3.294", "P -0.729 -0.377 -2.065", "O -0.526 0.798 -1.138", "O -0.528 -1.741 -1.214", "O -2.275 -0.417 -2.519", "O 1.470 0.167 1.099", "O 1.947 1.768 -0.748", "O 2.051 -1.990 -0.066", "H -2.083 1.874 1.742", "H -2.902 -0.203 -1.807", "H -1.758 1.071 0.318", "H 1.260 -2.122 -0.630", "H -0.816 -1.668 -0.283", "H 1.811 0.880 0.394", "H 1.693 -0.772 0.696", "H 2.608 1.429 -1.373", "H 1.062 1.518 -1.127", "H 2.105 -2.779 0.497", "H -2.493 0.268 1.578"]}, "notes_on_the_results": {"doubts": ["Another path's highest level is nearly as low, and its barrier differs by over 10 kJ/mol. Which of the two is taken is uncertain."]}, "run_times": ["search by a learned potential (OrbMol-v2) plus a model of solvation (24 atoms): 937 s on 32 vCPUs (AMD EPYC).", "convergence of saddles, with the descents to their ends, by B3LYP-D4 in C-PCM water, in PySCF, 12 runs (24 atoms): 373 to 2,524 s each on 8 vCPUs (AMD EPYC).", "relaxation of the lowest candidates by B3LYP-D4 in C-PCM water, in PySCF, 6 runs (24 atoms): 47 to 494 s each on 8 vCPUs (AMD EPYC, Intel Xeon).", "vibrations by B3LYP-D4 in C-PCM water, in PySCF, 16 runs (11 to 24 atoms): 85 to 1,190 s each on 16 vCPUs (AMD EPYC, Intel Xeon).", "def2-TZVPD single points in PySCF, in four functionals in SMD water, and in ωB97M-V also in C-PCM and a vacuum, 20 runs (4 to 24 atoms): 14 to 1,363 s each on 4 vCPUs (AMD EPYC, Intel Xeon).", "search by a learned potential (OrbMol-v2) plus a model of solvation, 3 runs (4 to 8 atoms): 14 to 161 s each on 4 vCPUs (AMD EPYC).", "relaxation of the lowest candidates by B3LYP-D4 in C-PCM water, in PySCF, 6 runs (4 to 17 atoms): 19 to 437 s each on 4 vCPUs (AMD EPYC, Intel Xeon).", "vibrations by B3LYP-D4 in C-PCM water, in PySCF, 3 runs (4 to 8 atoms): 12 to 79 s each on 4 vCPUs (AMD EPYC).", "search by a learned potential (OrbMol-v2) plus a model of solvation, 3 runs (11 to 17 atoms): 78 to 428 s each on 16 vCPUs (AMD EPYC, Intel Xeon)."]}